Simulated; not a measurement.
{"formula": "Re6RhPt", "space_group": "P-6m2", "property": "Bader charges", "method": {"name": "r²SCAN, with Bader's analysis of the density", "program": "our DFT code", "known_error": "In our tests on over 100 crystals, our DFT code's and VASP's mean charges of an element differed by 0.01 e in the median, and by about 0.3 e at most, in perchlorates, where our DFT code's match a calculation with all the electrons."}, "notes": ["A Bader charge is not an oxidation state: in a salt it's usually smaller, and in an alloy it also counts how the atoms share the space.", "Our own script averages the atoms' charges, and gives any maximum of the density on a bond between two like atoms of a non-metal or metalloid to those atoms.", "Electrons between the atoms, as in an electride, count as an atom's unless the density has a maximum there.", "The values leave out spin–orbit coupling."], "values": {"mean_charges_e": {"Re": 0.25, "Rh": -0.55, "Pt": -0.96}, "mean_basin_volumes_Å3": {"Re": 14.2, "Rh": 14.7, "Pt": 16.6}}, "structure": {"cell": {"a": 5.532, "c": 4.387}, "sites": [["Re", "3j", 0.5073, 0.4927, 0], ["Re", "3k", 0.8269, 0.1731, 0.5], ["Rh", "1a", 0, 0, 0], ["Pt", "1d", "1/3", "2/3", 0.5]], "relaxed_in": "r²SCAN", "starting_structure": "a calculated one from the Open Quantum Materials Database"}, "ground_state": {"method": "r²SCAN", "program": "our DFT code", "energy_above_hull_meV_per_atom": 0, "magnetic_order": "none"}, "run_times": {"this_property": ["Our DFT code, r²SCAN single point with Bader charges (8 atoms, 891 k-points): 49 s on 4 vCPUs (Intel Xeon)."]}}